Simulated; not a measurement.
{"formula": "ScAlF6", "space_group": "R-3", "property": "spin–orbit splittings at the band edges", "method": {"name": "r²SCAN with spin–orbit coupling", "program": "dft", "known_error": "In our tests on 11 semiconductors with no atom heavier than tellurium, r²SCAN's split-off energies were typically 5% under the measured ones (in Carrier and Wei, arXiv:cond-mat/0403409), while its gaps are usually too narrow, and its spin splittings have had only one test against measurement (Sakano et al., arXiv:1205.3005)."}, "notes": ["The bands, and so the gap, were made self-consistent with spin–orbit coupling, with no atom moved.", "The crystal has an inversion, which with time reversal keeps every level twofold, so no band's spins are split.", "The remaining notes are on the crystal's structure and ground state.", "The gap of a halide in r²SCAN is typically 25 to 35% too narrow, by our tests."], "structure": {"cell": {"a": 5.223, "c": 13.234}, "sites": [["Sc", "3a", 0, 0, 0], ["Al", "3b", 0, 0, 0.5], ["F", "18f", 0.0195, 0.4344, 0.2454]], "relaxed_in": "r²SCAN", "starting_structure": "a calculated one from the Alexandria database"}, "values": {"r²SCAN_gap_without_the_coupling_eV": 7.52, "r²SCAN_gap_with_the_coupling_eV": 7.5, "valence_top_at": "Γ", "conduction_bottom_at": "Γ", "valence_spin_splitting_meV": 0, "valence_spin_splitting_coefficient_α_eV_Å": 0, "conduction_spin_splitting_meV": 0, "conduction_spin_splitting_coefficient_α_eV_Å": 0}, "ground_state": {"method": "r²SCAN", "program": "dft", "energy_above_hull_meV_per_atom": 0, "magnetic_order": "none"}, "notes_on_the_results": {"notes": ["Without the coupling, the valence edge at Γ has three levels within 178 meV. With it, the second pair of levels there lies 21 meV lower than the first, and the third 191 meV lower. The closest fit to one threefold level has a split-off energy of 34 meV. That doesn't count as a value, since unrelated levels can fit so small an energy by chance.", "Without the coupling, the conduction edge at Γ has three levels within 20 meV. With it, the second pair of levels there lies 9.6 meV higher than the first, and the third 36 meV higher. The closest fit to one threefold level has a split-off energy of 25 meV, with the reverse of the coupling's sign in p orbitals. That doesn't count as a value, since unrelated levels can fit so small an energy by chance."]}, "run_times": {"this_property": ["r²SCAN+SOC single point with band energies (8 atoms, 98 k-points, with a search for the band edges over many further k-points): 7 s on 16 vCPUs (AMD EPYC)."]}}